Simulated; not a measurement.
{"formula": "Li8CeSe6", "space_group": "R-3", "property": "orbital make-up of the electronic states", "method": {"name": "r²SCAN, with Löwdin's projections of the states", "program": "our DFT code", "known_error": "In our tests on 61 crystals, our DFT code and VASP agreed within 0.05 eV on a centre and 1 point on a share nine times in ten, but another choice of orbitals often changes a share by 10 to 60% of itself, and typically moves a centre by 0.1 eV, or by 0.3 for an early metal's d and 0.7 for a metal's p."}, "notes": ["Our DFT code projects the states on free atoms' orbitals, made orthogonal by Löwdin's method, and our own script averages over energy, so counts and shares are approximate.", "A shell's centre is the mean energy of the middle 80% of its filled states, over all its element's atoms, and its marks are the means around their 10% and 90% points. Its count includes its share of the bonds, so a formally empty shell has one too.", "Energies are from the valence-band top, and states are counted down to −12 eV, or −17 for Ce 5d and Se 4p. A shell may have gaps between its marks, so its centre is a mean and needn't be a level. Weight in a distant band can pull a mark far out, and the centre too.", "The shares of the highest filled and the lowest empty state are means over any states that are degenerate with them. Those within 0.3 eV can differ, since a flatter band nearby can outweigh that state.", "The rest of the states lies in shells that aren't named, such as most elements' outer s, or in no orbital, as between the atoms. Most metals' empty p shells aren't projected on, so their neighbours' counts and shares take in part of that weight.", "The d shell of Ce is wide enough to take in part of the neighbours' states, so its weight in the filled states can be too high.", "These states are calculated without spin–orbit coupling, which would split Ce 4f and Se 4p.", "The remaining notes are on the crystal's structure and ground state.", "r²SCAN leaves the 4f electron of trivalent Ce at the Fermi level, which can make an insulator a metal. A partly filled 4f shell has several states in r²SCAN, and a calculation can end in one that is up to 0.1 eV per atom above the lowest.", "The gap in r²SCAN is typically 20 to 30% too narrow, by our tests."], "caution": "The crystal's structure or ground state is in some doubt; see the notes after the results.", "structure": {"cell": {"a": 7.187, "c": 20.203}, "sites": [["Li", "6c", 0, 0, 0.3364], ["Li", "18f", 0.0067, 0.3477, 0.8769], ["Ce", "3a", 0, 0, 0], ["Se", "18f", 0.0045, 0.3277, 0.081]], "relaxed_in": "r²SCAN", "starting_structure": "a calculated one, made by putting other elements into a structure from the Materials Project or the Crystallography Open Database and relaxing it with the learned potential PET-OMat"}, "values": {"filled_shells": {"Ce 5d": {"electrons_per_atom": 2.2, "centre_eV": null, "lower_mark_eV": null, "upper_mark_eV": -0.9}, "Ce 4f": {"electrons_per_atom": 1.0, "centre_eV": -0.55, "lower_mark_eV": -1.3, "upper_mark_eV": -0.1}, "Se 4p": {"electrons_per_atom": 5.1, "centre_eV": -1.23, "lower_mark_eV": -2.4, "upper_mark_eV": -0.3}}, "shares_within_0.3_eV_of_the_valence_band_top_percent": {"Se 4p": 89, "Ce 4f": 7, "Ce 5d": 1, "the rest": 2}, "shares_within_0.3_eV_of_the_conduction_band_bottom_percent": {"Ce 4f": 96, "Se 4p": 3, "the rest": 1}, "shares_of_the_highest_filled_state_percent": {"Se 4p": 75, "Ce 4f": 24, "the rest": 1}, "shares_of_the_lowest_empty_state_percent": {"Ce 4f": 100}}, "ground_state": {"method": "r²SCAN", "program": "our DFT code", "energy_above_hull_meV_per_atom": 20, "magnetic_order": "none"}, "notes_on_the_results": {"notes": ["Part of Ce 5d lies far down, among the s bands, which pull its lower mark down to −10.9 eV, and can pull its centre too, which comes out at −2.73 eV, so neither is given as a value.", "The remaining notes are on the crystal's structure and ground state.", "Its Ce comes out tetravalent, with no moment, which is doubtful in a compound without N, O, F or Cl: in our tests Ce was trivalent in all 30 such compounds that had a gap and a measured structure, though most of their formulas ask for that. So the real crystal, if it exists, may have moments on Ce, and then a narrower gap or none, whatever the method's usual error."]}, "run_times": {"this_property": ["Our DFT code, r²SCAN single point with density of states (15 atoms, 5×5×5 k-mesh, 10×10×10 k-mesh for the density of states): 20 s on 16 vCPUs (AMD EPYC)."]}}